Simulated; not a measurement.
{"material": "amorphous SiO₂/largely crystalline HfO₂ with an oxide layer of 75% Sr and 25% In", "family": "dipole layers between amorphous silica and largely crystalline hafnia", "design": {"dopant": "Sr", "codopant": "In", "share": 25}, "added_cations_1e14_per_cm2": {"In": 1.81, "Sr": 5.44}, "method": "Learned potentials made this structure. NEP89 quenched the two films, and PET-MAD relaxed them, and then, with every mass set to 25 u, melted the middle of the stack at 5000 K, held it at 3200 K for 4.5 ps, cooled it to 1400 K in 9 ps and then to 100 K, and relaxed it. r²SCAN at 500 eV (PAW, Γ point, dipole correction) then relaxed it for up to 12 steps, towards 0.12 eV/Å. Atoms tagged 0 stayed where the potentials put them, and those tagged 2 moved as one body. The undoped stacks' and crystalline oxides' values were calculated beforehand in the DFT code, with the same PAW files. A threshold shift is the vacuum step of a blank, which is the same stack with a layer of HfO₂, less this stack's.", "check_against_measurements": "This method missed its check: for six elements, differences between mean shifts were 0.32 V off, where 0.25 was allowed and predicting no change gives 0.44. That supports a large change's direction, and not its size. The other quantities are unchecked. No measured shift was compared for In. Measured with Sr alone, in other stacks: the most negative of five caps of unknown dose (Kirsch et al., Applied Physics Letters, 2008), whose shifts were 0.25 to 0.6 V in size (Sivasubramani et al., VLSI Symposium 2007).", "limits": "There is no silicon channel, gate metal or fixed charge, and the layer was put at the interface by hand. The potentials have no explicit long-range electrostatics. PET-MAD's energies favour large dipoles more than r²SCAN's do, so it probably exaggerates differences between layers. The slab's free faces can set its gap. The melt's height is fixed by an assumed volume for each oxide, which the added thickness mostly repeats.", "note": "This is one small glass. Its step scatters from glass to glass by 0.6 to 1.2 V, depending on the layer, so only the mean of many is a prediction. A state's shares are as the DFT code divides it among the atoms, and another division would give other shares.", "zero_of_the_shifts": "The blank only adds HfO₂ to HfO₂, which should shift nothing, yet its vacuum step lies 0.26 ± 0.05 V from that of the stack with no layer, for an unknown cause. So the zero of these shifts is unsure by about that much, and those from the blank were mostly more negative than the measured ones.", "threshold_shift_of_all_cells_V": {"mean": -1.067, "standard_error": 0.08, "cells": 127, "mean_from_the_stack_with_no_layer": -0.805}, "r2SCAN": {"vacuum_step_hafnia_less_silica_eV": -1.477, "slab_gap_eV": 3.671, "highest_filled_state_shares": {"Si": 0.05, "O": 0.93, "Hf": 0.0, "In": 0.0, "Sr": 0.02}, "lowest_empty_state_shares": {"Si": 0.02, "O": 0.55, "Hf": 0.15, "In": 0.11, "Sr": 0.18}, "threshold_shift_V": -0.435, "largest_force_left_eV_per_angstrom": 0.073, "dopants": {"In": {"effective_coordination_number": 4.36, "oxygen_bond_angstrom": 2.101, "share_of_its_oxygens_on_Si": 0.38, "share_of_its_oxygens_on_Hf": 0.5}, "Sr": {"effective_coordination_number": 5.45, "oxygen_bond_angstrom": 2.544, "share_of_its_oxygens_on_Si": 0.4, "share_of_its_oxygens_on_Hf": 0.6}}, "Si_O_Si_bridges": 45, "oxygens_on_one_Si": 7, "O_O_bonds": 0}, "structure_from_the_learned_potentials": {"cell_angstrom": [10.5, 10.5, 29.0], "elements": "Si Si O O O O Si Si O Si Si Si O O Si O O O O O Si Si Si O Si Si O O Si Si O Si O O O O O Si Si O O O O O O O O O O O Si O Si O O O Si O O O Si O O O O O O O O Si Si O O O O O O O O Hf Hf O Hf Hf O O Hf O O Hf Hf O O O Hf O O O O O O O Hf O O Hf Hf Hf Hf O O Hf Hf O O O Hf Hf O O O O O O Hf O O Hf Hf O O O O Hf O O Hf O O O Hf O Hf O O In O O O O In Sr O O Sr Sr O Sr Sr O Sr", "tags": "01010001011101111101010101100000111011110001101110110101101000011001101012222211222222211221121212121111111222211221222111212212121221111122111111111111111111111", "positions_angstrom": [[0.085, 1.847, 6.23], [0.997, 8.071, 9.197], [5.733, 1.923, 8.892], [1.591, 3.159, 11.631], [9.48, 2.924, 5.598], [9.494, 8.159, 6.169], [8.336, 3.964, 6.225], [1.086, 9.005, 13.614], [6.788, 7.422, 5.94], [3.153, 2.785, 11.248], [6.765, 1.925, 10.113], [3.458, 10.432, 12.283], [6.843, 3.628, 5.651], [3.614, 6.558, 11.748], [4.578, 7.787, 11.189], [1.126, 5.617, 11.416], [7.823, 5.728, 15.666], [9.907, 0.628, 11.229], [8.656, 5.58, 6.121], [8.833, 6.693, 13.022], [0.212, 9.227, 6.52], [0.378, 4.177, 11.15], [4.4, 2.756, 8.497], [8.27, 1.832, 9.525], [8.275, 7.118, 6.601], [8.856, 7.207, 9.655], [0.96, 8.903, 10.594], [4.267, 8.167, 5.158], [3.259, 9.254, 5.908], [3.869, 7.798, 8.277], [1.657, 8.867, 5.797], [5.261, 3.991, 5.912], [6.68, 2.111, 13.159], [8.301, 5.972, 10.542], [10.159, 9.219, 12.852], [4.216, 2.88, 5.286], [2.183, 10.206, 13.26], [6.329, 0.622, 12.615], [8.398, 5.46, 12.096], [3.547, 3.291, 9.766], [1.594, 2.156, 5.68], [10.28, 0.24, 6.033], [2.362, 7.375, 8.704], [4.807, 7.759, 9.591], [0.829, 9.21, 15.177], [8.092, 7.309, 8.222], [6.466, 0.577, 11.01], [3.192, 1.174, 11.299], [3.725, 9.138, 11.413], [3.715, 9.208, 7.479], [5.97, 3.547, 12.638], [8.86, 8.601, 10.557], [5.203, 6.975, 5.837], [6.958, 4.913, 12.6], [8.313, 3.641, 7.806], [5.911, 7.725, 12.056], [10.069, 9.572, 11.207], [0.012, 2.103, 7.831], [10.398, 6.888, 9.254], [4.516, 6.73, 7.277], [3.172, 1.799, 5.957], [5.078, 5.465, 5.212], [3.427, 1.845, 7.568], [1.701, 7.608, 13.161], [10.222, 3.697, 9.751], [3.462, 0.288, 5.401], [4.916, 3.97, 7.524], [4.819, 0.269, 13.155], [6.415, 3.216, 10.998], [9.313, 2.744, 8.699], [2.186, 6.196, 12.533], [0.502, 9.185, 8.139], [8.345, 9.178, 16.403], [4.332, 4.226, 22.029], [1.855, 2.471, 23.787], [4.664, 5.976, 23.841], [9.914, 2.469, 23.842], [1.856, 5.974, 23.788], [8.195, 7.436, 18.216], [6.996, 7.469, 19.759], [3.221, 9.473, 22.314], [7.104, 9.475, 23.785], [5.809, 7.722, 23.415], [0.558, 4.218, 23.416], [4.332, 0.724, 22.03], [1.804, 7.724, 21.828], [0.557, 7.72, 23.415], [2.786, 0.858, 18.133], [5.81, 5.724, 19.551], [0.56, 0.719, 23.417], [8.472, 9.472, 22.314], [5.372, 0.405, 18.615], [3.609, 9.795, 16.353], [9.584, 0.721, 22.029], [4.276, 2.315, 18.451], [7.054, 7.72, 21.828], [3.233, 4.192, 18.191], [1.855, 9.471, 23.787], [0.327, 0.274, 17.732], [7.106, 5.975, 23.788], [8.266, 5.932, 20.273], [2.923, 9.495, 20.033], [7.271, 4.213, 19.698], [5.843, 2.714, 19.608], [7.88, 9.43, 20.014], [1.404, 7.679, 19.553], [1.8, 4.202, 19.745], [3.221, 5.976, 22.314], [5.807, 0.722, 23.416], [4.663, 9.472, 23.841], [7.102, 2.471, 23.786], [1.731, 0.117, 16.277], [9.274, 9.373, 18.16], [9.915, 5.97, 23.839], [1.804, 4.223, 21.831], [7.917, 4.148, 17.843], [8.471, 2.469, 22.315], [8.472, 5.97, 22.314], [4.661, 2.476, 23.842], [0.296, 8.041, 17.916], [0.634, 2.584, 19.346], [0.636, 5.723, 19.177], [9.582, 4.218, 22.03], [8.306, 2.482, 20.218], [3.222, 2.475, 22.314], [7.054, 0.722, 21.83], [6.162, 8.284, 14.825], [5.806, 4.224, 23.417], [6.812, 4.016, 15.986], [7.052, 4.224, 21.831], [5.517, 8.047, 18.391], [1.804, 0.725, 21.829], [9.583, 7.721, 22.027], [3.992, 9.431, 18.251], [8.142, 0.723, 18.093], [3.016, 5.976, 20.197], [7.053, 0.917, 19.694], [5.218, 5.801, 16.628], [4.333, 7.724, 22.027], [9.914, 9.47, 23.841], [1.409, 0.697, 19.685], [0.302, 9.504, 19.974], [4.232, 6.053, 18.351], [3.062, 2.434, 20.218], [5.214, 2.696, 16.722], [7.573, 8.245, 13.275], [4.25, 3.333, 12.341], [7.5, 10.305, 13.369], [9.554, 4.215, 12.182], [2.555, 5.291, 13.799], [6.933, 7.441, 16.491], [9.839, 6.086, 17.068], [1.393, 1.827, 15.468], [8.064, 2.568, 15.507], [9.398, 1.65, 13.324], [4.905, 6.375, 14.079], [5.569, 4.01, 14.275], [9.656, 2.395, 17.379], [3.278, 3.31, 14.874], [2.925, 7.602, 18.146], [6.66, 0.386, 15.936]]}, "structure_after_r2SCAN": {"cell_angstrom": [10.5, 10.5, 29.0], "elements": "Si Si O O O O Si Si O Si Si Si O O Si O O O O O Si Si Si O Si Si O O Si Si O Si O O O O O Si Si O O O O O O O O O O O Si O Si O O O Si O O O Si O O O O O O O O Si Si O O O O O O O O Hf Hf O Hf Hf O O Hf O O Hf Hf O O O Hf O O O O O O O Hf O O Hf Hf Hf Hf O O Hf Hf O O O Hf Hf O O O O O O Hf O O Hf Hf O O O O Hf O O Hf O O O Hf O Hf O O In O O O O In Sr O O Sr Sr O Sr Sr O Sr", "tags": "01010001011101111101010101100000111011110001101110110101101000011001101012222211222222211221121212121111111222211221222111212212121221111122111111111111111111111", "positions_angstrom": [[0.085, 1.847, 6.23], [0.984, 8.044, 9.176], [5.733, 1.923, 8.892], [1.601, 3.034, 11.62], [9.48, 2.924, 5.598], [9.494, 8.159, 6.169], [8.336, 3.964, 6.225], [1.122, 8.826, 13.605], [6.788, 7.422, 5.94], [3.172, 2.668, 11.256], [6.783, 1.836, 10.086], [3.467, 10.303, 12.269], [6.843, 3.628, 5.651], [3.646, 6.41, 11.695], [4.589, 7.663, 11.17], [1.146, 5.5, 11.408], [8.024, 5.208, 15.642], [9.836, 0.49, 11.227], [8.656, 5.58, 6.121], [8.882, 6.519, 12.994], [0.212, 9.227, 6.52], [0.403, 4.071, 11.149], [4.4, 2.756, 8.497], [8.29, 1.788, 9.501], [8.275, 7.118, 6.601], [8.854, 7.112, 9.648], [0.949, 8.83, 10.594], [4.267, 8.167, 5.158], [3.259, 9.254, 5.908], [3.869, 7.798, 8.277], [1.657, 8.867, 5.797], [5.261, 3.991, 5.912], [6.773, 1.941, 13.089], [8.312, 5.845, 10.506], [10.192, 9.077, 12.861], [4.216, 2.88, 5.286], [2.212, 10.05, 13.274], [6.356, 0.466, 12.567], [8.407, 5.311, 12.06], [3.553, 3.235, 9.792], [1.594, 2.156, 5.68], [10.28, 0.24, 6.033], [2.362, 7.375, 8.704], [4.825, 7.714, 9.575], [0.905, 8.955, 15.175], [8.092, 7.309, 8.222], [6.478, 0.466, 10.956], [3.183, 1.052, 11.297], [3.718, 8.998, 11.417], [3.715, 9.208, 7.479], [6.019, 3.375, 12.624], [8.843, 8.459, 10.62], [5.203, 6.975, 5.837], [6.961, 4.789, 12.59], [8.313, 3.641, 7.806], [5.916, 7.589, 12.043], [10.057, 9.446, 11.228], [0.012, 2.103, 7.831], [10.399, 6.845, 9.223], [4.516, 6.73, 7.277], [3.172, 1.799, 5.957], [5.078, 5.465, 5.212], [3.427, 1.845, 7.568], [1.745, 7.436, 13.142], [10.236, 3.668, 9.74], [3.462, 0.288, 5.401], [4.916, 3.97, 7.524], [4.842, 0.142, 13.115], [6.457, 3.114, 10.994], [9.313, 2.744, 8.699], [2.244, 6.037, 12.508], [0.502, 9.185, 8.139], [8.536, 8.654, 16.377], [4.521, 3.631, 21.997], [2.044, 1.876, 23.754], [4.853, 5.381, 23.808], [10.103, 1.874, 23.809], [2.045, 5.378, 23.755], [8.356, 6.895, 18.175], [7.179, 6.884, 19.723], [3.41, 8.878, 22.281], [7.293, 8.879, 23.753], [5.998, 7.127, 23.383], [0.747, 3.623, 23.384], [4.521, 0.129, 21.998], [1.993, 7.128, 21.796], [0.746, 7.124, 23.383], [2.979, 0.292, 18.131], [5.999, 5.139, 19.512], [0.749, 0.124, 23.384], [8.661, 8.877, 22.281], [5.562, -0.162, 18.54], [3.764, 9.284, 16.31], [9.773, 0.125, 21.996], [4.466, 1.751, 18.407], [7.243, 7.124, 21.796], [3.424, 3.639, 18.141], [2.044, 8.876, 23.754], [0.528, -0.272, 17.722], [7.295, 5.38, 23.756], [8.454, 5.343, 20.23], [3.107, 8.92, 19.996], [7.443, 3.626, 19.678], [6.028, 2.128, 19.562], [8.075, 8.852, 19.985], [1.594, 7.107, 19.526], [2.006, 3.617, 19.716], [3.41, 5.38, 22.282], [5.996, 0.127, 23.384], [4.852, 8.877, 23.808], [7.291, 1.876, 23.753], [1.946, -0.248, 16.27], [9.471, 8.814, 18.128], [10.104, 5.375, 23.806], [1.993, 3.627, 21.798], [8.062, 3.598, 17.812], [8.66, 1.874, 22.282], [8.661, 5.375, 22.281], [4.85, 1.88, 23.81], [0.459, 7.446, 17.909], [0.828, 2.009, 19.344], [0.835, 5.144, 19.196], [9.771, 3.623, 21.998], [8.484, 1.895, 20.185], [3.41, 1.879, 22.281], [7.243, 0.126, 21.797], [6.316, 7.938, 14.84], [5.996, 3.628, 23.385], [6.954, 3.548, 15.96], [7.241, 3.629, 21.798], [5.668, 7.486, 18.416], [1.993, 0.129, 21.796], [9.772, 7.126, 21.994], [4.158, 8.864, 18.194], [8.327, 0.168, 18.067], [3.224, 5.396, 20.167], [7.232, 0.332, 19.658], [5.392, 5.299, 16.594], [4.522, 7.129, 21.995], [10.103, 8.875, 23.808], [1.59, 0.112, 19.672], [0.485, 8.925, 19.959], [4.421, 5.51, 18.33], [3.274, 1.87, 20.182], [5.375, 2.195, 16.673], [7.624, 8.066, 13.193], [4.297, 3.17, 12.344], [7.484, 10.105, 13.335], [9.563, 4.073, 12.161], [2.648, 5.087, 13.731], [7.158, 6.944, 16.397], [9.965, 5.459, 17.16], [1.633, 1.552, 15.654], [8.21, 2.1, 15.466], [9.366, 1.551, 13.266], [4.986, 6.118, 14.017], [5.67, 3.742, 14.279], [9.824, 1.848, 17.371], [3.413, 3.107, 14.964], [3.096, 7.036, 18.099], [6.812, -0.118, 15.933]]}, "run_times": ["melt and quench of 2 cells with the learned potential PET-MAD, 64 runs (161 atoms): 3,834 to 8,552 s each on 4 vCPUs (AMD EPYC).", "r²SCAN relaxation, 128 runs (161 atoms): 103 to 1,333 s each on 16 vCPUs (AMD EPYC, Intel Xeon).", "HSE06 single point, 4 runs (161 atoms): 414 to 574 s each on 16 vCPUs (AMD EPYC)."]}